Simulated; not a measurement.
{"formula": "Sr3ZnCoO6", "space_group": "P-1", "property": "relaxed structure and formation energy", "method": {"name": "r²SCAN+U (U = 2.3 eV on Co)", "program": "dft", "known_error": "On oxides and halides with a U in our tests, it missed measured formation enthalpies by 0.03 eV per atom and volumes by 1% on average. Its competing phases and elements may have used any of our builds. Put on one zero, their energies agreed within 0.13 meV per atom in nine of ten, but about one magnetic run in fifty ended in another state."}, "notes": ["The hull is built from a list of measured and predicted phases of these elements, in the same method. Most of those were relaxed by a learned potential and then loosely by DFT, which in a few left the potential's cell as it was.", "The energies of the metals with a U, and of O₂, F₂ and Cl₂, each have a shift that is fitted to measured formation enthalpies.", "A label such as Sr1 counts that element's sites, in the structure's order.", "The crystal's structure is within 0.1 Å of space group R-3c.", "The formation energy is relative to fcc Sr (ferromagnetic in r²SCAN, unlike the real metal; the moments lower that metal by about 8 meV per Sr atom), hcp Zn, Co's fitted energy and O₂'s fitted energy.", "In our tests on oxides, the gap in r²SCAN with a U missed measured ones by 0.5 eV on average, and was about as often too wide as too narrow.", "r²SCAN+U can choose the wrong magnetic order, or give one to a crystal that really has none."], "caution": "Some of these results are doubtful; see the notes after them.", "structure": {"cell": {"a": 6.544, "b": 9.124, "c": 9.517, "alpha": 90.36, "beta": 90.13, "gamma": 94.01}, "sites": [["Sr", "2i", 0.1135, 0.0669, 0.3179], ["Sr", "2i", 0.1153, 0.5699, 0.8174], ["Sr", "2i", 0.248, 0.749, 0.136], ["Sr", "2i", 0.2511, 0.2508, 0.6349], ["Sr", "2i", 0.3847, 0.4297, 0.3171], ["Sr", "2i", 0.3862, 0.9331, 0.8178], ["Zn", "2i", 0.2523, 0.249, 0.9985], ["Zn", "2i", 0.2501, 0.7499, 0.502], ["Co", "1a", 0, 0, 0], ["Co", "1e", 0.5, 0.5, 0], ["Co", "1f", 0.5, 0, 0.5], ["Co", "1g", 0, 0.5, 0.5], ["O", "2i", 0.0369, 0.3158, 0.4058], ["O", "2i", 0.0394, 0.8203, 0.9058], ["O", "2i", 0.0874, 0.6151, 0.3427], ["O", "2i", 0.0931, 0.1201, 0.8427], ["O", "2i", 0.2247, 0.4766, 0.0626], ["O", "2i", 0.226, 0.9792, 0.564], ["O", "2i", 0.2736, 0.0199, 0.0651], ["O", "2i", 0.2746, 0.5219, 0.5639], ["O", "2i", 0.4109, 0.8825, 0.343], ["O", "2i", 0.4149, 0.3863, 0.8406], ["O", "2i", 0.4621, 0.1827, 0.4057], ["O", "2i", 0.4626, 0.6849, 0.9083]], "relaxed_in": "r²SCAN+U (U = 2.3 eV on Co)", "before_relaxation": {"source": "a calculated one from the Alexandria database", "space_group": "P-1", "cell": {"a": 6.572, "b": 9.302, "c": 9.657, "alpha": 91.45, "beta": 90.75, "gamma": 93.7}, "sites": [["Sr", "2i", 0.1095, 0.0628, 0.3198], ["Sr", "2i", 0.1192, 0.5712, 0.8158], ["Sr", "2i", 0.2447, 0.743, 0.1389], ["Sr", "2i", 0.2551, 0.2543, 0.6332], ["Sr", "2i", 0.3813, 0.4261, 0.3176], ["Sr", "2i", 0.3875, 0.936, 0.8173], ["Zn", "2i", 0.2446, 0.2576, 0.9913], ["Zn", "2i", 0.2501, 0.7492, 0.4999], ["Co", "1a", 0, 0, 0], ["Co", "1e", 0.5, 0.5, 0], ["Co", "1f", 0.5, 0, 0.5], ["Co", "1g", 0, 0.5, 0.5], ["O", "2i", 0.0363, 0.3164, 0.4065], ["O", "2i", 0.0365, 0.8201, 0.8995], ["O", "2i", 0.088, 0.6117, 0.3419], ["O", "2i", 0.1075, 0.1329, 0.8362], ["O", "2i", 0.2193, 0.4766, 0.0561], ["O", "2i", 0.2257, 0.9812, 0.563], ["O", "2i", 0.265, 0.0063, 0.0678], ["O", "2i", 0.2767, 0.522, 0.5629], ["O", "2i", 0.4088, 0.8826, 0.3423], ["O", "2i", 0.4224, 0.3968, 0.8332], ["O", "2i", 0.4615, 0.1803, 0.4046], ["O", "2i", 0.4688, 0.6884, 0.9159]]}}, "values": {"formation_energy_eV_per_atom": -2.343, "energy_above_hull_meV_per_atom": 0, "band_gap_eV": 1.66, "gap_is_direct": false, "least_direct_gap_eV": 1.69, "density_g_per_cm3": 5.66, "volume_Å3_per_atom": 12.88, "magnetic_order": "ferrimagnetic", "kind_of_order_is_decided_in_this_method": false, "net_moment_μB_per_formula_unit": 0.0, "dimensions_of_bonding": 3, "is_polar": false, "nearest_neighbours_Å": {"Co–O": 1.89, "Zn–O": 2.11, "Sr–O": 2.5}, "neighbours": {"Sr1, Sr2, Sr3, Sr4, Sr5 and Sr6": "8 O at 2.50 to 2.69 Å", "Zn1 and Zn2": "6 O at 2.11 to 2.20 Å [distorted ZnO₆ trigonal prism]", "Co1, Co2, Co3 and Co4": "6 O at 1.89 to 1.94 Å [CoO₆ octahedron, angles 86 to 94°]", "O1, O2, O3, O4, O5, O6, O7, O8, O9, O10, O11 and O12": "1 Co at 1.89 to 1.94 Å, 1 Zn at 2.11 to 2.20 Å (Co–O–Zn 83 to 84°) and 4 Sr at 2.50 to 2.69 Å"}, "shortest_distances_of_other_pairs_Å": {"Zn–Co": 2.71, "Sr–Co": 3.16, "Sr–Zn": 3.45, "Sr–Sr": 3.51}, "lowest_mixture_of_other_formulas": [{"formula": "Sr6Co5O15", "space_group": "R3", "share_of_atoms": 0.473, "formation_energy_eV_per_atom": -2.112, "structure_is_from": "the Materials Project"}, {"formula": "SrZnO2", "space_group": "Pnma", "share_of_atoms": 0.364, "formation_energy_eV_per_atom": -2.397, "structure_is_from": "the Materials Project"}, {"formula": "SrO", "space_group": "Fm-3m", "share_of_atoms": 0.109, "formation_energy_eV_per_atom": -3.05, "structure_is_from": "the Materials Project"}, {"formula": "SrO2", "space_group": "C2/c", "share_of_atoms": 0.054, "formation_energy_eV_per_atom": -2.196, "structure_is_from": "OQMD"}], "energy_above_that_mixture_meV_per_atom": -20}, "measured": ["Measured at 295 K, in space group R-3c: a = 9.552 Å and c = 10.888 Å (Wang et al., Journal of Solid State Chemistry, 2013; COD 1562582). The relaxed volume is 1.2% smaller. The relaxed crystal is less symmetric than the measured one: its cell's shape differs by strains of up to 0.6%, and its atoms are displaced by up to 0.06 Å. The measured crystal has half as many atoms in its primitive cell.", "Measured on Sr3ZnCoO6 (R-3c): volume 13.04 Å³/atom (295 K, diffraction)."], "notes_on_the_results": {"notes": ["DFT reaches this structure both by itself and after a learned potential has taken the relaxation's first steps. No distortion of lower symmetry was looked for, except any that an order of spins or orbitals brings, so the crystal may be unstable against one.", "The lowest orders that were compared lie within 1 meV per magnetic atom of each other, so in this method the crystal would order only below about 10 K, if at all, unless other pairs of spins couple more strongly.", "Through its 8 O, each Sr shares faces with 4 Sr and 2 Co, edges with 4 Sr and 3 Zn, and corners with 4 Sr, 2 Zn and 2 Co. Through its 6 O, each Zn shares faces with 2 Co, edges with 9 Sr, and corners with 6 Sr. Through its 6 O, each Co shares faces with 6 Sr and 2 Zn, and corners with 6 Sr.", "The SrO₂ in the mixture lies 9 meV per atom below a measured form, which is in space group I4/mmm (COD 1010114).", "No other structure of this formula was found to lie lower.", "The magnetic order is undecided, since the lowest states are too close to rank with confidence. Its opposed Co moments are equal, as in an antiferromagnet, and it counts as ferrimagnetic only because no symmetry relates their sites.", "Occupations of the d shells' natural orbitals, out of 1 for each spin, with U = 2.3 eV on Co: Co1, majority 1.00 × 3, 0.55, 0.54 and minority 0.99 × 2, 0.46, 0.37, 0.19; Co2, majority 1.00 × 3, 0.56, 0.54 and minority 0.99 × 2, 0.46, 0.37, 0.19; Co3, majority 1.00 × 3, 0.55, 0.54 and minority 0.99 × 2, 0.45, 0.38, 0.19; Co4, majority 1.00 × 3, 0.55, 0.54 and minority 0.99 × 2, 0.45, 0.38, 0.19.", "The electrons with a U may settle in several states, and this is the lowest that a search found in this cell.", "The band gap runs from the top of the valence bands at Γ in the spin of the positive moments to the bottom of the conduction bands at Γ in the other. The least direct gap within one spin lies at Γ."]}, "run_times": {"relaxation_and_ground_state": ["The learned potential PET-OMat, first guess at the structure, which DFT may not use (44 atoms): 16 s on 4 vCPUs (AMD EPYC).", "r²SCAN+U single point, 55 runs: from 11 s (44 atoms, 20 k-points, light settings) to 2.6 min (88 atoms, 12 k-points, spin-polarised, light settings) on 16 vCPUs, summing to 43 min.", "r²SCAN+U search for the lowest filling of the orbitals, 4 runs (44 atoms, 6 k-points, spin-polarised, light settings): 37 s to 25 min each on 16 vCPUs (AMD EPYC), summing to 58 min.", "r²SCAN+U single point, 3 runs (44 atoms, spin-polarised): from 62 s (16 k-points) to 2.2 min (20 k-points) on 16 vCPUs (AMD EPYC), summing to 4.5 min.", "r²SCAN+U relaxation, 9 runs (spin-polarised): from 41 s (44 atoms, 12 k-points, 5 steps) to 8.5 min (44 atoms, 36 k-points, 31 steps) on 16 vCPUs, summing to 22 min.", "r²SCAN+U single point with band energies, 2 runs (44 atoms, 64 k-points, spin-polarised): 2.0 min (bands at 30 k-points) and 2.6 min (bands at 84 k-points) on 16 vCPUs (AMD EPYC).", "Together these used 35 vCPU-hours."]}}